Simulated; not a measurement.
{"formula": "Ag6AuBi", "space_group": "P4/mmm", "property": "Bader charges", "method": {"name": "r²SCAN, with Bader's analysis of the density", "program": "our DFT code", "known_error": "In our tests on over 100 crystals, our DFT code's and VASP's mean charges of an element differed by 0.01 e in the median, and by about 0.3 e at most, in perchlorates, where our DFT code's match a calculation with all the electrons."}, "notes": ["Sites are numbered by element in the order of the structure's list, and are given only where an element's atoms differ by 0.05 e or more.", "A Bader charge is not an oxidation state: in a salt it's usually smaller, and in an alloy it also counts how the atoms share the space.", "Our own script averages the atoms' charges, and gives any maximum of the density on a bond between two like atoms of a non-metal or metalloid to those atoms.", "Electrons between the atoms, as in an electride, count as an atom's unless the density has a maximum there.", "The values leave out spin–orbit coupling."], "values": {"mean_charges_e": {"Ag": 0.04, "Au": -0.37, "Bi": 0.14}, "charges_of_unlike_sites_e": {"Ag1": 0.1, "Ag2": -0.04, "Ag3": 0.04}, "mean_basin_volumes_Å3": {"Ag": 17.8, "Au": 20.3, "Bi": 23.9}}, "structure": {"cell": {"a": 4.257, "c": 8.336}, "sites": [["Ag", "1a", 0, 0, 0], ["Ag", "1b", 0, 0, 0.5], ["Ag", "4i", 0, 0.5, 0.2331], ["Au", "1c", 0.5, 0.5, 0], ["Bi", "1d", 0.5, 0.5, 0.5]], "relaxed_in": "r²SCAN", "starting_structure": "a calculated one from the Alexandria database"}, "ground_state": {"method": "r²SCAN", "program": "our DFT code", "energy_above_hull_meV_per_atom": 62, "magnetic_order": "none"}, "run_times": {"this_property": ["Our DFT code, r²SCAN single point with Bader charges (8 atoms, 576 k-points): 19 s on 4 vCPUs (AMD EPYC)."]}}